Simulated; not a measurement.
{"title": "On MgF₂(110), one Mg atom takes 1 OCH₃ in exchange for the surface's halide", "sort": "ligand exchange", "process": "A model of a step in thermal atomic layer etching. Materials and reagents are varied systematically, so this pair needn't be a known or workable etch.", "surface": "MgF₂(110). The reacting atom is one of the top Mg atoms, chosen for its low coordination. It starts with 5 F as neighbours, of which no F is terminal.", "notation": "Each energy is that of its equation's right side less the left, so it's negative where energy is released. What isn't in square brackets is a gas.", "series": [{"series": "On fluorides and fluorinated surfaces, a metal atom takes 1 OCH₃ in exchange for the surface's halide", "what_changes": "the surface", "here": "MgF₂(110)"}, {"series": "On the (110) face of a rutile difluoride, a metal atom takes 1 OCH₃ in exchange for the surface's halide", "what_changes": "the compound", "here": "MgF₂"}, {"series": "On MgF₂(110), one Mg atom takes 1 of an anionic ligand in exchange for the surface's halide", "what_changes": "the ligand", "here": "OCH₃"}, {"series": "On MgF₂(110), one Mg atom takes one OCH₃ after another", "what_changes": "their number", "here": 1}], "method": {"slab": "The slab was cut from the crystal, at r²SCAN+rVV10's lattice, as a stoichiometric and nonpolar one whose ending the learned potential PET-MAD chose. Both its sides were relaxed in r²SCAN+rVV10 before its lowest atoms were held. For this record DFT relaxed all but the 40 held atoms of the slab's 144 (Mg₄₈F₉₆), in a periodic cell of 13.02 by 13.78 Å at 62° (1.58 nm²) that is 30 Å high.", "dft": "Plane-wave PAW DFT in our DFT code, with a cutoff of 570 eV (around which the plane waves fade out), the Γ point alone, Gaussian smearing of 0.02 eV and a dipole correction. Each gas is one molecule in a box, at the same cutoff. Structures were converged on r²SCAN+rVV10's own forces, to 0.03 eV/Å unless a doubt says otherwise, by our optimiser, in which a learned potential only chooses the next point. Each energy is then a single point with a search for lower electronic states, magnetic ones included. The values in HSE06-D3(BJ), rev-vdW-DF2, RPBE and ωB97M-V are such single points on r²SCAN+rVV10's structures, and not those methods' own minima or saddles. RPBE has no dispersion term, so can put a state that dispersion binds, as it does a large adsorbed molecule, far too high.", "search": "Each changed surface was searched with the potential PET-MAD-S 1.6, learned from r²SCAN without spin, with D3(BJ) added, in 144 to 528 relaxations from random starts, short hot dynamics, ligands placed anew and hops of anions. Only forms in which every ligand is whole and bonded to the reacting atom, and no other metal atom has moved by over 1.6 Å, were counted. Those counts include a deeper search, from new starts and with more moves of anions, for the surface without its Mg atom and 2 F. The vacancy was also searched without the limit on moves. Molecules' shapes and spins were searched with the learned potential OrbMol-v2. DFT relaxed the lowest one or few of each, and its own lowest is given. A lower form may exist.", "crystal": "The bulk crystal is MgF₂ in the space group P4_2/mnm, relaxed in r²SCAN+rVV10, with a 5×5×7 mesh of k-points."}, "known_errors": ["This sort missed our check against the temperatures at which chlorosilanes and TiCl₄ begin to etch fluoride powders, which tests only an order. Over 17 cases, the energy of an atom's whole removal from one flat face in r²SCAN+rVV10 put 28 of 38 like pairs (74%) in the measured order, where the mark was 75% and chance gives 50%. Those cases rest on seven slabs, and no other ligand or sort of surface was tested.", "A search with twice the effort and another seed led DFT to a form of one of the changed surfaces over 0.1 eV lower in 11 of 46 repeated cases (by up to 1.33 eV). Those repeats were made without any deeper search. On halides, slabs with 1.5 to 2.1 times the atoms changed 12 cases' energies by 0.076 eV on average (2.1% of their mean size), and by at most 0.22. VASP, on the same structures and where it found the same total moments, changed 26 cases' energies by 0.035 eV on average (1.3% of their mean size), and by at most 0.18. A finer k-mesh changed 24 cases' energies by 0.007 eV on average (0.2% of their mean size), and by at most 0.08.", "With two or more ligands on the atom, one search alone can miss a far lower form. ", "Molecules and crystals passed our check of the changes between like cases, against measured or tabulated enthalpies, which include the vibrations that these energies lack. r²SCAN+rVV10's mean errors, with their shares of the enthalpies' mean size, were 0.17 eV (5%) for 19 sublimations of halides, 0.10 eV (9%) for 13 gaseous dimers and adducts, 0.31 eV (33%) for 9 gas reactions that each exchange two to four F for Cl (half of it from InF₃ alone) and 0.33 eV (35%) for 4 reactions that form gaseous acetylacetonates. In the first two groups its values mostly lie above the enthalpies. On r²SCAN+rVV10's structures the four shares were 4, 8, 50 and 52% in HSE06-D3(BJ); 11, 10, 39 and 46% in rev-vdW-DF2; 43, 42, 41 and 53% in RPBE; 4, 5, 35 and 24% in ωB97M-V.", "Energies are electronic ones, extrapolated to no smearing, with no zero-point, thermal or entropy terms and no spin–orbit coupling. They hold for this slab and coverage, and the slab's size wasn't varied for this case.", "These are differences between minima. No barrier was calculated, nor any decomposition of the ligands, and each gas is the one written molecule, though some would condense or form larger ones."], "values": [{"quantity": "energy to take up the last ligand from its acid", "definition": "[the starting surface] + CH₃OH → [the surface with 1 OCH₃ on its Mg atom and 1 F fewer] + HF", "eV": {"r²SCAN+rVV10": 0.65, "HSE06-D3(BJ)": 0.59, "rev-vdW-DF2": 0.63, "RPBE": 0.93, "ωB97M-V": 0.61}, "agreement": "The 4 methods with dispersion agree on the sign, and span 0.06 eV, or 9% of r²SCAN+rVV10's value. RPBE, without dispersion, has the same sign as r²SCAN+rVV10."}, {"quantity": "energy for the atom to leave with its ligands", "definition": "[the surface with 1 OCH₃ on its Mg atom and 1 F fewer] → [the surface without its Mg atom and 2 F] + MgF(OCH₃)", "eV": {"r²SCAN+rVV10": 6.22, "HSE06-D3(BJ)": 5.99, "rev-vdW-DF2": 5.46, "RPBE": 4.15, "ωB97M-V": 6.0}, "agreement": "The 4 methods with dispersion agree on the sign, and span 0.76 eV, or 12% of r²SCAN+rVV10's value. RPBE, without dispersion, has the same sign as r²SCAN+rVV10."}, {"quantity": "energy for the atom to leave as its plain halide", "definition": "[the starting surface] → [the surface without its Mg atom and 2 F] + MgF₂", "eV": {"r²SCAN+rVV10": 6.21, "HSE06-D3(BJ)": 5.95, "rev-vdW-DF2": 5.42, "RPBE": 4.37, "ωB97M-V": 5.95}, "agreement": "The 4 methods with dispersion agree on the sign, and span 0.79 eV, or 13% of r²SCAN+rVV10's value. RPBE, without dispersion, has the same sign as r²SCAN+rVV10."}, {"quantity": "energy of the whole removal from this site", "definition": "[the starting surface] + CH₃OH → [the surface without its Mg atom and 2 F] + MgF(OCH₃) + HF", "eV": {"r²SCAN+rVV10": 6.87, "HSE06-D3(BJ)": 6.59, "rev-vdW-DF2": 6.09, "RPBE": 5.08, "ωB97M-V": 6.61}, "agreement": "The 4 methods with dispersion agree on the sign, and span 0.78 eV, or 11% of r²SCAN+rVV10's value. RPBE, without dispersion, has the same sign as r²SCAN+rVV10."}, {"quantity": "energy of the vacancy's healing", "definition": "[the surface without its Mg atom and 2 F] → [the surface without its Mg atom and 2 F, with its other metal atoms free to change sites]", "eV": {"HSE06-D3(BJ)": -0.99, "rev-vdW-DF2": -1.0, "RPBE": -0.99, "ωB97M-V": -1.03}}, {"quantity": "energy of the whole removal from the bulk crystal", "definition": "[one Mg atom's share of the bulk crystal] + CH₃OH → MgF(OCH₃) + HF", "eV": {"r²SCAN+rVV10": 5.03, "HSE06-D3(BJ)": 4.87, "rev-vdW-DF2": 4.48, "RPBE": 3.75, "ωB97M-V": 4.83}, "agreement": "The 4 methods with dispersion agree on the sign, and span 0.55 eV, or 11% of r²SCAN+rVV10's value. RPBE, without dispersion, has the same sign as r²SCAN+rVV10."}, {"quantity": "energy to take up the last ligand from another reagent", "definition": "[the starting surface] + Si(CH₃)₃(OCH₃) → [the surface with 1 OCH₃ on its Mg atom and 1 F fewer] + SiF(CH₃)₃", "eV": {"r²SCAN+rVV10": 0.11, "HSE06-D3(BJ)": 0.08, "rev-vdW-DF2": 0.12, "RPBE": 0.32, "ωB97M-V": 0.09}, "agreement": "The 4 methods with dispersion agree on the sign, and span 0.04 eV, or 36% of r²SCAN+rVV10's value. RPBE, without dispersion, has the same sign as r²SCAN+rVV10."}, {"quantity": "energy of the whole removal from this site by that reagent", "definition": "[the starting surface] + Si(CH₃)₃(OCH₃) → [the surface without its Mg atom and 2 F] + MgF(OCH₃) + SiF(CH₃)₃", "eV": {"r²SCAN+rVV10": 6.32, "HSE06-D3(BJ)": 6.08, "rev-vdW-DF2": 5.58, "RPBE": 4.46, "ωB97M-V": 6.09}, "agreement": "The 4 methods with dispersion agree on the sign, and span 0.74 eV, or 12% of r²SCAN+rVV10's value. RPBE, without dispersion, has the same sign as r²SCAN+rVV10."}], "notes": ["The energies of leaving and removal are to the vacancy at the atom's own site. Adding the energy of healing gives them once its neighbours have moved."], "states": {"about": "All of these are r²SCAN+rVV10's, unless a key names another method. An atom's number is its place in the cell, and a bonded neighbour is any atom within about 1.3 times the sum of the covalent radii. A slab's gap and edges are those of the whole thin slab at its k-points, surface states and underside included, so they aren't the material's own. Where a molecule has no bound empty level, its LUMO is a state of its box. The dipole is the whole cell's, and is positive where its positive end is on top. Numbers differ from state to state. Positions are those of the reacting atom, its ligands and their bonded neighbours, or of the atoms around a vacancy, with the vacuum along +z.", "each": [{"state": "the starting surface", "formula": "Mg₄₈F₉₆", "bonded_neighbours_Å": {"Mg47": "F111 1.91, F96 1.96, F128 1.96, F121 1.96, F118 1.96"}, "bonds_that_tie_it_to_the_surface_Å": {"Mg47": [1.91, 1.96, 1.96, 1.96, 1.96]}, "bader_charges_e": {"Mg47": 1.8}, "gap_eV": {"r²SCAN+rVV10": 6.8, "HSE06-D3(BJ)": 8.13}, "band_edges_from_the_vacuum_eV": {"r²SCAN+rVV10": {"highest_filled": -9.19, "lowest_empty": -2.39}, "HSE06-D3(BJ)": {"highest_filled": -10.33, "lowest_empty": -2.2}}, "dipole_e_Å": 0.01, "positions_Å": "Mg47 3.25 3.04 13.72; F96 2.03 4.55 13.90; F111 3.25 3.04 11.81; F118 4.48 1.52 13.90; F121 4.49 4.55 13.90; F128 2.03 1.52 13.91"}, {"state": "the surface with 1 OCH₃ on its Mg atom and 1 F fewer", "formula": "Mg₄₈CH₃OF₉₅", "bonded_neighbours_Å": {"Mg47": "F111 1.91, F121 1.96, F118 1.97, F96 1.98, O144 2.02"}, "bonds_that_tie_it_to_the_surface_Å": {"Mg47": [1.91, 1.96, 1.97, 1.98]}, "ligands'_bonds_to_metal_atoms_Å": ["OCH₃: O144–Mg20 2.10, O144–Mg46 2.02, O144–Mg47 2.02"], "rise_from_its_starting_place_Å": 0.0, "bader_charges_e": {"Mg47": 1.79, "O144": -1.39, "sum over the ligands": -0.86}, "gap_eV": {"r²SCAN+rVV10": 6.2, "HSE06-D3(BJ)": 7.29}, "band_edges_from_the_vacuum_eV": {"r²SCAN+rVV10": {"highest_filled": -8.39, "lowest_empty": -2.19}, "HSE06-D3(BJ)": {"highest_filled": -9.28, "lowest_empty": -1.99}}, "dipole_e_Å": 0.18, "positions_Å": "Mg20 0.04 1.52 13.96; Mg46 3.29 0.01 13.73; Mg47 3.29 3.02 13.72; F96 2.05 4.55 13.96; F111 3.21 3.03 11.81; F118 4.57 1.52 13.71; F121 4.51 4.56 13.86; O144 2.11 1.52 14.35; C145 2.28 1.54 15.80; H146 3.34 1.42 16.07; H147 1.91 2.49 16.20; H148 1.69 0.74 16.26"}, {"state": "CH₃OH", "formula": "CH₄O", "bonded_neighbours_Å": {"H1": "O2 0.96"}, "bader_charges_e": {"H1": 0.56, "O2": -1.11}}, {"state": "HF", "formula": "HF", "bonded_neighbours_Å": {"H1": "F2 0.92"}, "bader_charges_e": {"H1": 0.72, "F2": -0.72}}, {"state": "the surface without its Mg atom and 2 F", "formula": "Mg₄₇F₉₄", "other_starts_relaxed_by_dft_lie_higher_by_eV": [0.09, 0.3], "bonded_neighbours_Å": {"F109": "Mg31 1.88, Mg29 1.89", "F94": "Mg47 1.87, Mg22 1.88", "F116": "Mg46 1.85, Mg34 1.88", "F125": "Mg20 1.86, Mg46 1.88", "Mg47": "F94 1.87, F131 1.89, F112 1.94, F97 2.03, F121 2.07", "Mg36": "F130 1.87, F131 1.88, F117 1.92, F119 2.04, F118 2.06", "Mg22": "F94 1.88, F127 1.89, F96 1.94, F126 1.98, F95 2.09", "Mg20": "F125 1.86, F133 1.90, F124 1.94, F126 1.99, F93 2.02"}, "gap_eV": {"r²SCAN+rVV10": 6.23, "HSE06-D3(BJ)": 7.53}, "dipole_e_Å": 0.28, "positions_Å": "Mg20 -0.02 1.34 13.72; Mg22 0.05 4.73 13.71; Mg36 6.48 4.38 13.76; Mg47 3.29 5.99 13.79; F94 1.91 4.73 13.98; F109 3.29 3.06 11.81; F116 4.62 1.34 13.96; F125 1.82 1.34 13.99"}, {"state": "MgF(OCH₃)", "formula": "MgCH₃OF", "bonded_neighbours_Å": {"Mg1": "F2 1.75, O3 1.75"}, "bader_charges_e": {"Mg1": 1.77, "F2": -0.89, "O3": -1.46}, "homo_lumo_gap_eV": {"r²SCAN+rVV10": 4.57, "HSE06-D3(BJ)": 5.25}, "positions_Å": "Mg1 7.73 7.23 8.07; F2 7.50 6.56 6.47; O3 7.96 7.90 9.67; C4 8.14 8.43 10.94; H5 7.18 8.51 11.47; H6 8.58 9.43 10.90; H7 8.80 7.80 11.55"}, {"state": "MgF₂", "formula": "MgF₂", "bonded_neighbours_Å": {"Mg1": "F3 1.74, F2 1.74"}, "bader_charges_e": {"Mg1": 1.78, "F3": -0.89}}, {"state": "the surface without its Mg atom and 2 F, with its other metal atoms free to change sites", "formula": "Mg₄₇F₉₄", "bonded_neighbours_Å": {"Mg22": "F95 1.91, F110 1.92, F120 1.97, F117 1.98, F127 1.99", "F110": "Mg22 1.92, Mg29 1.98, Mg31 1.99", "F117": "Mg46 1.95, Mg22 1.98, Mg34 2.05", "F95": "Mg22 1.91, Mg47 1.91", "F127": "Mg46 1.99, Mg22 1.99, Mg20 2.01", "F120": "Mg22 1.97, Mg47 1.97, Mg36 1.98", "Mg20": "F94 1.87, F133 1.90, F126 1.96, F93 2.01, F127 2.01", "Mg24": "F97 1.87, F128 1.90, F100 1.96, F99 2.01, F98 2.01"}, "gap_eV": {"r²SCAN+rVV10": 6.66, "HSE06-D3(BJ)": 7.96}, "dipole_e_Å": 0.46}, {"state": "Si(CH₃)₃(OCH₃)", "formula": "SiC₄H₁₂O", "bonded_neighbours_Å": {"Si1": "O14 1.65, C6 1.86, C10 1.87, C2 1.87"}, "bader_charges_e": {"Si1": 3.05, "C10": -0.73, "O14": -1.42}}, {"state": "SiF(CH₃)₃", "formula": "SiC₃H₉F", "bonded_neighbours_Å": {"Si1": "F2 1.61, C11 1.86, C3 1.86, C7 1.86"}, "bader_charges_e": {"Si1": 3.06, "F2": -0.88, "C11": -0.75}}]}, "run_times": ["r²SCAN+rVV10 relaxation in our DFT code, with the learned potential PET-MAD choosing the steps, 6 runs (141 to 148 atoms): 34 to 86 s each on 16 vCPUs (AMD EPYC, Intel Xeon).", "r²SCAN+rVV10 single point in our DFT code, with a search for lower electronic states, 6 runs (141 to 148 atoms): 56 to 175 s each on 16 vCPUs (AMD EPYC, Intel Xeon).", "search for low forms with the learned potential PET-MAD and D3(BJ), 5 runs (141 to 148 atoms): 1,859 to 3,923 s each on 16 vCPUs (AMD EPYC, Intel Xeon).", "search for low forms with the learned potential PET-MAD and D3(BJ) (144 atoms): 3,133 s on 32 vCPUs (AMD EPYC).", "rev-vdW-DF2 single point in our DFT code, with a search for lower electronic states, 4 runs (141 to 148 atoms): 37 to 99 s each on 16 vCPUs (AMD EPYC).", "RPBE single point in our DFT code, with a search for lower electronic states, 4 runs (141 to 148 atoms): 31 to 139 s each on 16 vCPUs (AMD EPYC, Intel Xeon).", "HSE06-D3(BJ) single point in our DFT code, with a search for lower electronic states (144 atoms): 17 s on one H100.", "ωB97M-V single point in our DFT code, with a search for lower electronic states, 3 runs (141 to 144 atoms): 32 to 34 s each on one H200.", "HSE06-D3(BJ) single point in our DFT code, with a search for lower electronic states (148 atoms): 395 s on 16 vCPUs (AMD EPYC).", "ωB97M-V single point in our DFT code, with a search for lower electronic states (148 atoms): 1,639 s on 16 vCPUs (Intel Xeon).", "search for a molecule's low forms with the learned potential OrbMol-v2, 6 runs (2 to 18 atoms): 9 to 34 s each on 8 vCPUs (AMD EPYC, Intel Xeon).", "r²SCAN+rVV10 relaxation of a molecule in our DFT code, with the learned potential OrbMol-v2 choosing the steps, 6 runs (2 to 18 atoms): 12 to 34 s each on 16 vCPUs (AMD EPYC, Intel Xeon).", "r²SCAN+rVV10 single point of a molecule in our DFT code, with a search for lower electronic states, 6 runs (2 to 18 atoms): 31 to 75 s each on 8 vCPUs (AMD EPYC, AMD EPYC 9755).", "rev-vdW-DF2 single point of a molecule in our DFT code, with a search for lower electronic states, 6 runs (2 to 18 atoms): 17 to 44 s each on 8 vCPUs (AMD EPYC, Intel Xeon).", "RPBE single point of a molecule in our DFT code, with a search for lower electronic states, 6 runs (2 to 18 atoms): 9 to 25 s each on 8 vCPUs (AMD EPYC, Intel Xeon).", "HSE06-D3(BJ) single point of a molecule in our DFT code, with a search for lower electronic states, 5 runs (2 to 14 atoms): 19 to 52 s each on 8 vCPUs (AMD EPYC, Intel Xeon).", "ωB97M-V single point of a molecule in our DFT code, with a search for lower electronic states, 3 runs (2 to 6 atoms): 62 to 80 s each on 8 vCPUs (AMD EPYC).", "HSE06-D3(BJ) single point in our DFT code, with a search for lower electronic states, 2 runs (141 atoms): 14 to 17 s each on one H200.", "a run of our DFT code that needed more memory, 2 runs (7 to 14 atoms): 41 to 55 s each on 8 vCPUs (AMD EPYC, Intel Xeon).", "ωB97M-V single point of a molecule in our DFT code, with a search for lower electronic states (7 atoms): 91 s on 16 vCPUs (AMD EPYC).", "HSE06-D3(BJ) single point of a molecule in our DFT code, with a search for lower electronic states (18 atoms): 10 s on one H200.", "ωB97M-V single point of a molecule in our DFT code, with a search for lower electronic states, 2 runs (14 to 18 atoms): 18 to 20 s each on one H200.", "r²SCAN+rVV10 single point of the bulk crystal in our DFT code, with a search for lower electronic states (6 atoms): 4 s on 16 vCPUs (AMD EPYC).", "rev-vdW-DF2 single point of the bulk crystal in our DFT code, with a search for lower electronic states (6 atoms): 4 s on 16 vCPUs (AMD EPYC).", "RPBE single point of the bulk crystal in our DFT code, with a search for lower electronic states (6 atoms): 3 s on 16 vCPUs (AMD EPYC).", "HSE06-D3(BJ) single point of the bulk crystal in our DFT code, with a search for lower electronic states (6 atoms): 53 s on 16 vCPUs (AMD EPYC).", "ωB97M-V single point of the bulk crystal in our DFT code, with a search for lower electronic states (6 atoms): 18 s on one H200."]}